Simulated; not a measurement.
{"formula": "C5H4N2O4Zn", "space_group": "P2_1/c", "property": "relaxed structure and formation energy", "method": {"name": "r²SCAN+rVV10", "program": "dft", "known_error": "On molecular and organic crystals with hydrogen in our tests, none with a Hubbard U, it put 14 formation energies 0.1 eV per atom below their measured enthalpies, and made volumes 5% too small, on average. Its competing phases and elements may have used any of our builds. Put on one zero, their energies agreed within 0.13 meV per atom in nine of ten, but about one magnetic run in fifty ended in another state."}, "notes": ["The hull is built from a list of measured and predicted phases of these elements, in the same method. Most of those were relaxed by a learned potential and then loosely by DFT, which in a few left the potential's cell as it was.", "The formation energy leaves out zero-point energy, which matters with so much hydrogen, and in our tests those of compounds rich in N–H bonds lay 0.06 to 0.19 eV per atom below their measured enthalpies.", "An organic compound can lie far above the hull and still keep, since its bonds change only over high barriers.", "The groups are judged by their atoms' distances, and leave out bonds to metals.", "A label such as C1 counts that element's sites, in the structure's order.", "The formation energy is relative to hcp Zn, graphite, O₂ molecules, N₂ molecules and H₂ molecules.", "Our list of phases has no other structure of this formula, so none was compared.", "The gap in r²SCAN+rVV10 is typically 20 to 30% too narrow, by our tests."], "values": {"formation_energy_eV_per_atom": -0.648, "energy_above_hull_meV_per_atom": 146, "cohesive_energy_eV_per_atom": 5.06, "band_gap_eV": 3.27, "gap_is_direct": true, "least_direct_gap_eV": 3.27, "density_g_per_cm3": 2.34, "volume_Å3_per_atom": 9.82, "magnetic_order": "none", "covalent_groups_of_non_metals_per_formula_unit": {"C2O4": 1, "C3H4N2": 1}, "dimensions_of_bonding": 2, "is_polar": false, "nearest_neighbours_Å": {"N–H": 1.03, "C–H": 1.08, "C–O": 1.25, "C–N": 1.33, "Zn–N": 2.01}, "neighbours": {"Zn": "1 N at 2.01 Å and 5 O at 2.04 to 2.31 Å [ZnNO₅ octahedron, uneven bonds, angles 76 to 99°]", "C1 and C2": "2 O at 1.25 to 1.26 Å (125 to 126° apart) and 1 C at 1.54 to 1.56 Å", "C3 and C4": "1 H at 1.08 Å, 1 C at 1.37 Å and 1 N at 1.37 to 1.38 Å (C–C–N 106 to 109°)", "C5": "1 H at 1.08 Å and 2 N at 1.33 and 1.34 Å (N–C–N 110°)", "O1, O3 and O4": "1 C at 1.25 to 1.26 Å and 1 Zn at 2.04 to 2.07 Å (C–O–Zn 112 to 119°)", "O2": "1 C at 1.26 Å and 2 Zn at 2.28 and 2.31 Å", "N1": "2 C at 1.33 and 1.38 Å (106° apart) and 1 Zn at 2.01 Å", "N2": "1 H at 1.03 Å and 2 C at 1.34 and 1.37 Å (C–N–C 108°)", "H1": "1 N at 1.03 Å, facing 1 O at 1.76 Å (N–H···O 170°)", "H2, H3 and H4": "1 C at 1.08 Å"}, "lowest_mixture_of_other_formulas": [{"formula": "NH4CH2O2N", "space_group": "Ibam", "share_of_atoms": 0.344, "formation_energy_eV_per_atom": -0.731, "structure_is_from": "the Materials Project"}, {"formula": "ZnCO3", "space_group": "R-3c", "share_of_atoms": 0.312, "formation_energy_eV_per_atom": -1.623, "structure_is_from": "the Materials Project"}, {"formula": "C", "share_of_atoms": 0.188}, {"formula": "C3H6N6", "space_group": "P2_1/c", "share_of_atoms": 0.156, "formation_energy_eV_per_atom": -0.23}], "energy_above_that_mixture_meV_per_atom": 146}, "measured": ["Measured at an unlisted temperature: a = 8.429 Å, b = 9.403 Å, c = 8.276 Å and β = 93.16° (Lu et al., Crystal Growth & Design, 2005; COD 4504923). The relaxed volume is 4.1% smaller. In the measured cell, the relaxed fractional coordinates put every atom but H within 0.08 Å of its measured place, and every H within 0.23 Å. A measured place of H is often rough, above all where it was found with X-rays, which hardly see H and put it too near the atom that it is bonded to.", "Measured: volume 10.23 Å³/atom (298 K, diffraction)."], "structure": {"cell": {"a": 8.361, "b": 9.301, "c": 8.092, "beta": 93.36}, "sites": [["Zn", "4e", 0.123, 0.2411, 0.3766], ["C", "4e", 0.0233, 0.0185, 0.0925], ["C", "4e", 0.0856, 0.53, 0.0151], ["C", "4e", 0.4087, 0.0642, 0.8044], ["C", "4e", 0.4278, 0.5688, 0.6845], ["C", "4e", 0.4766, 0.2311, 0.4148], ["O", "4e", 0.0066, 0.0748, 0.802], ["O", "4e", 0.0883, 0.1386, 0.1214], ["O", "4e", 0.0977, 0.655, 0.0744], ["O", "4e", 0.2, 0.0485, 0.4805], ["N", "4e", 0.35, 0.3095, 0.3655], ["N", "4e", 0.3876, 0.699, 0.6141], ["H", "4e", 0.2751, 0.7432, 0.5941], ["H", "4e", 0.3297, 0.5192, 0.2564], ["H", "4e", 0.3386, 0.493, 0.7193], ["H", "4e", 0.4725, 0.1264, 0.4711]], "relaxed_in": "r²SCAN+rVV10", "before_relaxation": {"source": "a measured one from the Crystallography Open Database", "space_group": "P2_1/c", "cell": {"a": 8.429, "b": 9.403, "c": 8.276, "beta": 93.16}, "sites": [["Zn", "4e", 0.1211, 0.2426, 0.3849], ["C", "4e", 0.0224, 0.0175, 0.0914], ["C", "4e", 0.0852, 0.5298, 0.0147], ["C", "4e", 0.4096, 0.0716, 0.8053], ["C", "4e", 0.4299, 0.577, 0.6842], ["C", "4e", 0.4742, 0.2278, 0.414], ["O", "4e", 0.0085, 0.0751, 0.8075], ["O", "4e", 0.0877, 0.1357, 0.1205], ["O", "4e", 0.0971, 0.653, 0.0711], ["O", "4e", 0.1976, 0.0487, 0.4811], ["N", "4e", 0.349, 0.3048, 0.3665], ["N", "4e", 0.3908, 0.705, 0.615], ["H", "4e", 0.2962, 0.7367, 0.5939], ["H", "4e", 0.3493, 0.504, 0.2631], ["H", "4e", 0.3602, 0.5075, 0.7173], ["H", "4e", 0.4689, 0.1384, 0.4615]]}}, "notes_on_the_results": {"notes": ["DFT reaches this structure both by itself and after a learned potential has taken the relaxation's first steps. No distortion of lower symmetry was looked for, except any that an order of spins or orbitals brings, so the crystal may be unstable against one.", "Through its 5 O and 1 N, Zn shares corners with 2 Zn (Zn–O–Zn 124°). That count leaves out C.", "The strongest bonds, judged by their lengths, form layers, and the shortest contact between those is O–H at 1.76 Å. Between atoms other than H it is O–N at 2.78 Å.", "The relaxed crystal is itself among the listed phases, and the Materials Project or the COD lists a sample in its space group.", "No moments survive from a start with parallel spins.", "The band gap is direct, at the zone-boundary point k = (0.5, 0, 0). The valence bands are as high at Γ, to within 0.01 eV. Here k is in the reciprocal axes of the conventional cell."]}, "run_times": {"relaxation_and_ground_state": ["The learned potential PET-MAD, first guess at the structure, which DFT may not use (64 atoms): 31 s on 4 vCPUs (AMD EPYC).", "r²SCAN+rVV10 single point, 2 runs (64 atoms, 16 k-points, spin-polarised): 16 to 17 s each on 16 vCPUs (AMD EPYC).", "r²SCAN+rVV10 relaxation, 4 runs (64 atoms): from 19 s (16 k-points, 6 steps) to 33 s (16 k-points, 11 steps) on 16 vCPUs (AMD EPYC), summing to 1.7 min.", "r²SCAN+rVV10 single point with band energies, 2 runs (64 atoms, 16 k-points): 18 s (bands at 26 k-points) and 28 s (bands at 68 k-points) on 16 vCPUs (AMD EPYC).", "Together these used 50 vCPU-minutes."]}}